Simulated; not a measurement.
{"formula": "Hf10AuSn7", "space_group": "P-31m", "property": "optical response and colour of a metal", "method": {"name": "r²SCAN", "program": "dft", "known_error": "In our tests on 21 metals, its reflectance near 633 nm missed the measured one by 4 percentage points in the median, but by 19 to 28 in copper, TiN and AuAl₂, and in an earlier test by 38 in VN."}, "notes": ["The spectrum is that of independent particles, without local fields or spin–orbit coupling. The free electrons' damping isn't calculated, but taken as 0.1 eV. The transitions between bands are smeared by 0.1 eV, and their lifetimes, which would smooth peaks and dips, are left out.", "A reflectance is a flat surface's at normal incidence, and the colour is that of its mirror reflection in daylight. They and ε are means over polarisations. The film is free-standing and has that mean ε, and the sunlight is AM1.5G. The sphere is far smaller than the wavelength, and a value for a range is a mean over photon energy.", "The lowest plasmon is taken as the first energy at which ε₁ rises through zero with an ε₂ under 2, or under 5 if that zero is sharp. The strongest peak of energy loss can lie far higher. Over 8 eV ε₁ often grazes zero, so the plasmon can be many eV wide, and another zero could have counted. Its energy hasn't been tested against measurement."], "values": {"unscreened_plasma_energy_of_free_electrons_eV": 2.79, "least_unscreened_plasma_energy_over_polarisations_eV": 1.9, "polarisation_of_plasmon_and_onset": "along c", "lowest_plasmon_eV": 16.35, "interband_onset_eV": null, "reflectance_percent": {"450 nm": 46, "550 nm": 46, "633 nm": 49, "650 nm": 50}, "permittivity_at_633_nm": {"ε1": 4.1, "ε2": 18}, "interband_ε2": {"0.5 eV": 70, "0.75 eV": 37, "1 eV": 29, "1.25 eV": 24, "1.5 eV": 21, "2 eV": 17, "3 eV": 15, "5 eV": 13}, "colour_CIELAB": {"L*": 74, "a*": 1, "b*": 1, "C*": 2}, "sunlight_absorbed_by_an_opaque_piece_percent": 47, "daylight_through_a_10_nm_film_percent": 27, "width_of_hyperbolic_range_eV": 0.0, "absorption_of_a_small_sphere_in_water_um2_per_um3": {"400 to 700 nm": 14, "700 to 1350 nm": 5.5}, "mean_interband_ε2_from_800_to_2500_nm": 32}, "structure": {"cell": {"a": 8.688, "c": 5.868}, "sites": [["Hf", "2c", "1/3", "2/3", 0], ["Hf", "2d", "1/3", "2/3", 0.5], ["Hf", "6k", 0.2788, 0, 0.248], ["Au", "1a", 0, 0, 0], ["Sn", "1b", 0, 0, 0.5], ["Sn", "6k", 0.3852, 0, 0.7496]], "relaxed_in": "r²SCAN", "starting_structure": "a guess, made by putting other elements into another crystal's structure, and relaxing or resizing it with learned potentials"}, "ground_state": {"method": "r²SCAN", "program": "dft", "energy_above_hull_meV_per_atom": 0, "magnetic_order": "none"}, "notes_on_the_results": {"notes": ["The free electrons' plasma energy is 2.79 eV (1.9 across c and 4.0 along c). The plasmon is given for light polarised along c, where the crystal conducts best. That polarisation's ε₁ first rises through zero at 2.14 eV, but with an ε₂ of 14 that is too damped to count as a plasmon. The lowest zero that is sharp, or has little loss, is the plasmon at 16.35 eV.", "For light polarised along c, the ε₂ of the transitions between bands is already over 1 at 0.3 eV, the lowest energy that is looked at, so no onset is given. A clear window, in which it stays under 1 just above the plasmon, is looked for only where the plasmon lies under 5 eV.", "At 633 nm, by axis, ε is 6.9 + 19i across c and −1.4 + 16i along c. Depending on the polarisation, it reflects 48% across c and 51% along c, a contrast of 3 points.", "The absorption of a small sphere of it in water has no strong, clear peak between 0.5 and 5 eV, but rises to 38 μm² per μm³ by 5 eV. The sphere's plasmon needs ε₁ near −3.5 and a small ε₂.", "From 0.3 eV, the lowest energy that is looked at, to 2.13 eV, ε₁ is negative for one polarisation and positive for another, and that is the widest of several such stretches. But to count as hyperbolic it has to be larger in size than ε₂ in both, and no such range is 0.05 eV wide. Within that stretch it comes nearest at 1.68 eV, where ε is 7.8 + 19i across c and −4.6 + 20i along c."]}, "run_times": {"this_property": ["r²SCAN single point with independent-particle optics (18 atoms, 200 k-points, 349 bands, k·p interpolation between the k-points): 3.2 min on 16 vCPUs (Intel Xeon)."]}}